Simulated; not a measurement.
{"formula": "Li2PaIrO6", "space_group": "R-3", "property": "effective masses", "method": {"name": "r²SCAN without spin–orbit coupling or phonons, as the bare bands' conductivity masses, averaged over each edge's carriers at 300 K", "program": "The DFT code and BoltzTraP2 26.3.1"}, "notes": ["A carrier's mass is the harmonic mean over directions.", "The distance to the next band is the least at one k-point, among the states within 0.1 eV of the edge.", "The masses are averaged over magnetic domains.", "The moments are held in their order, which a real crystal may have lost at 300 K. Another order, even of nearly the same energy, can halve or double a heavy mass.", "In reality an actinide's 5f bands are much changed by spin–orbit coupling and by correlation, which are left out, so the figures for any edge that is made of them are only a rough guide.", "The remaining notes are on the crystal's structure and ground state.", "Few compounds of Pa have been made, so a missing competing phase is likelier than usual.", "The magnetic orders were compared without spin–orbit coupling, which is strong on Ir, and can change which is lowest.", "r²SCAN can choose the wrong magnetic order, or give one to a crystal that really has none."], "caution": "Some of these results are doubtful; see the notes after them.", "structure": {"cell": {"a": 5.147, "c": 15.099}, "sites": [["Li", "6c", 0, 0, 0.2031], ["Pa", "3a", 0, 0, 0], ["Ir", "3b", 0, 0, 0.5], ["O", "18f", 0.0078, 0.3692, 0.2407]], "relaxed_in": "r²SCAN", "starting_structure": "a calculated one from the Alexandria database"}, "values": {"electron_mass_mₑ": 6.5, "electron_masses_by_direction_mₑ": {"in the ab plane": 6.3, "along c": 7.0}, "electron_density_of_states_mass_mₑ": 9.4, "effective_density_of_conduction_states_at_300_K_per_cm3": 7.3e+20, "distance_to_the_next_conduction_band_of_its_spin_eV": 0.01, "hole_mass_mₑ": 3.3, "hole_masses_by_direction_mₑ": {"in the ab plane": 3.0, "along c": 4.2}, "hole_density_of_states_mass_mₑ": 4.9, "effective_density_of_valence_states_at_300_K_per_cm3": 2.7e+20, "distance_to_the_next_valence_band_of_its_spin_eV": 0.26}, "ground_state": {"method": "r²SCAN", "program": "dft", "energy_above_hull_meV_per_atom": 71, "magnetic_order": "antiferromagnetic"}, "notes_on_the_results": {"notes": ["The gap of these bands, 0.22 eV, is well under HSE06's, 1.39, but HSE06 can overstate the gaps of such compounds, so either may be the nearer.", "The real crystal may be a metal, without these band edges.", "The magnetic cell is twice as large as the crystal's primitive cell. That folds the bands, so the next band can be the same one, brought from another wavevector.", "The remaining notes are on the crystal's structure and ground state.", "In its magnetic order, a distortion strains the crystal by up to 0.7% and shifts atoms by up to 0.05 Å, which is averaged out in the structure that is given.", "Without a U, the gap in r²SCAN of a compound with moments on an open d shell can be several times too narrow."], "on_the_method": {"known_error": "We have no test on magnets or on bands as narrow as its electrons' and holes', whose masses depend strongly on the functional, and whose real carriers often hop as small polarons."}}, "run_times": {"this_property": ["r²SCAN single point with band energies, 6 runs (20 atoms, 256 k-points, spin-polarised): from 50 s (bands at 2 k-points) to 84 s (bands at 320 k-points) on 16 vCPUs (Intel Xeon), summing to 6.7 min.", "BoltzTraP2, band interpolation and Boltzmann transport (20 atoms, 8 bands, 592 irreducible k-points): 9 s on 4 vCPUs (AMD EPYC).", "Together these used 1.8 vCPU-hours."]}}